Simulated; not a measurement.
{"formula": "AgMg2GaTe4", "space_group": "I-42m", "property": "point defect", "of": {"defect": "Al on Mg's site"}, "method": {"name": "DD-RSH-CAM supercell at one k-point, with the atoms held where r²SCAN+rVV10 left them after a search in PBEsol, and corrected for its size", "program": "VASP 6.6.1, with our DFT code for the band gap and the permittivities, and pydefect 0.10.1 for the correction", "known_error": "Seventeen donors' levels were 0.19 eV from measured ones on average, but the six deeper than 0.1 eV were 0.4 off and the worst 1.7."}, "notes": ["Charges from +1 to −3 were calculated, in a supercell of 48 atoms whose images lie 11.9 Å apart. There, at one mean-value k-point, away from Γ, VASP relaxed 19 defect structures with PBEsol, and then, with r²SCAN+rVV10, the best at each charge that the defect held. A relaxation stops, often at its first step in the second functional, once it is predicted to gain under 4 meV more in the first or 8 meV in the second, and that gain is counted. One that runs out of steps may have up to 50 meV left. The size correction (after Kumagai and Oba) uses a static permittivity of 8.9.", "Only the nearest neighbours are listed, so longer bonds may be left out.", "The remaining notes are on the crystal's structure and ground state.", "r²SCAN+rVV10 puts Cu's and Ag's filled d levels too high, so such a compound's gap is typically 0.6 to 1.1 eV too narrow, and can close.", "With spin–orbit coupling a gap in r²SCAN+rVV10 is usually too narrow, so it needn't be nearer the real one than the gap without."], "caution": "Some of these results are doubtful; see the notes after them.", "structure": {"cell": {"a": 6.403, "c": 12.398}, "sites": [["Ag", "2a", 0, 0, 0], ["Mg", "4d", 0, 0.5, 0.25], ["Ga", "2b", 0, 0, 0.5], ["Te", "8i", 0.2383, 0.2383, 0.3792]], "relaxed_in": "r²SCAN+rVV10", "starting_structure": "a calculated one from the Alexandria database"}, "values": {"host_band_gap_eV": 2.67, "stable_charges": null, "transition_levels": [{"charges": "+1/-1", "above_valence_band_eV": null, "below_conduction_band_eV": null}]}, "ground_state": {"method": "r²SCAN+rVV10", "program": "our DFT code", "energy_above_hull_meV_per_atom": 15, "magnetic_order": "none"}, "notes_on_the_results": {"notes": ["VASP then ran DD-RSH-CAM on five of the defect's structures and on the perfect cell, with the atoms held. Those are the states that were stable in r²SCAN or might become so, and the hybrid hasn't tested any other charge. The valence-band top is the perfect cell's highest level, moved by r²SCAN's step from its k-point to the true top, and the gap of 2.7 eV is DD-RSH-CAM's by our DFT code. These values leave out spin–orbit coupling, which narrows the ground state's gap by 0.20 eV. DD-RSH-CAM's share of exact exchange falls from 100% at short range to 15% at long range, which is the inverse of the crystal's electronic permittivity, and is half way between at 0.4 Å.", "As the Fermi level rises through the gap, the defect's charge seems to go from +1 to −1. (+1/−1) isn't settled: at a charge of 0, the study in r²SCAN, with self-interaction taken out, traps its electron, and the hybrid binds it less than that study does, and by under 0.6 eV if at all, on a structure from that study. Whatever that state's energy, the charges +1 and −1 cross 2.34 eV above the valence-band top and 0.33 eV below the conduction-band bottom, so the donor level is at least that deep. The charge of −1 may not be stable at all, since the state at a charge of 0 may lie lower.", "Counting from the valence-band top, the study from r²SCAN+rVV10's energies, in HSE06's gap of 2.2 eV, has (+1/0) at 1.82 eV; (0/−1) unsettled at 2.07 eV. That puts (+1/0) 0.36 eV below HSE06's conduction-band bottom. That study's energy at a charge of 0 isn't plain r²SCAN's, whose self-interaction tends to spread a carrier. The trapped electron's energy is taken from its orbital, as calculated in the same structure without that carrier. Not all of that study's levels are settled.", "At a charge of +1, it has 4 Te at 2.65 Å, where Mg had 4 Te at 2.78 Å. At a charge of −1, it has 4 Te at 2.57 to 2.67 Å, where Mg had 4 Te at 2.78 Å, and one Ga atom has moved 2.1 Å off its site.", "With self-interaction taken out, the study in r²SCAN traps an electron 0.36 eV from the conduction-band bottom, at a charge of 0. Methods can differ by half an eV or more on such a carrier, even on one structure.", "At a charge of −3 at least one starting structure didn't settle, or rearranged the whole cell, and is left out. At a charge of −1 the extra electrons spread widely from each of the search's usual starting structures that settled in PBEsol, whose conduction band lies too low. So three distorted starting structures were relaxed again at a k-point where that band lies 0.17 eV higher. The lowest structure that kept those electrons localised was relaxed in r²SCAN+rVV10 at the usual k-point, and kept them there too.", "These further numbers aren't settled. A state at a charge of 0 isn't counted, since a carrier is bound less than in r²SCAN with its self-interaction taken out. If it is counted, then by DD-RSH-CAM's own states, at +1, 0, −1 and −3, the metastable (+1/0) lies 0.26 eV below the conduction-band bottom."]}, "run_times": {"this_property": ["Our DFT code, r²SCAN DFPT permittivity and Born charges with their ground state (8 atoms, 75 k-points, 7×7×7 k-mesh for the density and further k-points of its own for the field's response): 56 s on 16 vCPUs (AMD EPYC).", "Our DFT code, RPA@r²SCAN dielectric matrix at one q-point with its ground state (8 atoms, 4 k-points, 1,060 empty bands, 150 eV screening cutoff): 31 s on 16 vCPUs (AMD EPYC).", "Our DFT code, DD-RSH-CAM single point (8 atoms, 75 k-points): 56 s on 16 vCPUs (AMD EPYC).", "Our DFT code, DD-RSH-CAM's screened stand-in single point with band energies (8 atoms, 75 k-points, bands at 2 k-points): 92 s on 16 vCPUs (AMD EPYC).", "Our DFT code, r²SCAN single point, 2 runs (8 atoms): 10 s (36 k-points) and 12 s (147 k-points) on 4 vCPUs (AMD EPYC).", "Our DFT code, r²SCAN single point with band energies, 3 runs (8 atoms): from 8 s (36 k-points, bands at 3 k-points) to 14 s (36 k-points, bands at 39 k-points) on 4 vCPUs (AMD EPYC), summing to 35 s.", "Our DFT code, HSE06 single point with band energies (8 atoms, 75 k-points, bands at 2 k-points): 93 s on 16 vCPUs (AMD EPYC).", "Our DFT code, r²SCAN DFPT Γ-point phonons, permittivity and Born charges with their ground state (8 atoms, 75 k-points, 7×7×7 k-mesh for the density and further k-points of its own for the field's response): 78 s on 16 vCPUs (AMD EPYC).", "pydefect, finite-size charge corrections, 30 runs: 2 to 3 s each on 4 vCPUs, summing to 71 s.", "Its runs, timed or not, include those on the perfect crystal, and the semilocal search for the defect's structures."]}}